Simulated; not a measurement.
{"formula": "Ba2Ag4Sn3Ge", "space_group": "P-4m2", "property": "optical response and colour of a metal", "method": {"name": "r²SCAN", "program": "dft", "known_error": "In our tests on 21 metals, its reflectance near 633 nm missed the measured one by 4 percentage points in the median, but by 19 to 28 in copper, TiN and AuAl₂, and in an earlier test by 38 in VN."}, "notes": ["The spectrum is that of independent particles, without local fields or spin–orbit coupling. The free electrons' damping isn't calculated, but taken as 0.1 eV. The transitions between bands are smeared by 0.1 eV, and their lifetimes, which would smooth peaks and dips, are left out.", "A reflectance is a flat surface's at normal incidence, and the colour is that of its mirror reflection in daylight. They and ε are means over polarisations. The film is free-standing and has that mean ε, and the sunlight is AM1.5G. The sphere is far smaller than the wavelength, and a value for a range is a mean over photon energy. The dip is the lowest clear local minimum from 390 to 750 nm, and its place is only rough.", "r²SCAN puts the filled d bands of Ag too high, so any transitions from them begin too low, in a true metal by some tenths of an eV.", "The lowest plasmon is taken as the first energy at which ε₁ rises through zero with an ε₂ under 2, or under 5 if that zero is sharp. The strongest peak of energy loss can lie far higher. Over 8 eV ε₁ often grazes zero, so the plasmon can be many eV wide, and another zero could have counted. Its energy hasn't been tested against measurement."], "values": {"unscreened_plasma_energy_of_free_electrons_eV": 4.62, "least_unscreened_plasma_energy_over_polarisations_eV": 3.31, "polarisation_of_plasmon_and_onset": "across c", "lowest_plasmon_eV": 10.85, "interband_onset_eV": null, "reflectance_percent": {"450 nm": 42, "550 nm": 43, "633 nm": 56, "650 nm": 59}, "permittivity_at_633_nm": {"ε1": -5.2, "ε2": 7.9}, "dip_in_reflectance": {"wavelength_nm": 510, "reflectance_percent": 34}, "interband_ε2": {"0.5 eV": 60, "0.75 eV": 33, "1 eV": 28, "1.25 eV": 16, "1.5 eV": 14, "2 eV": 7.5, "3 eV": 9.1, "5 eV": 6.0}, "plasmonic_quality_−ε1/ε2_at_633_nm": 0.67, "colour_CIELAB": {"L*": 72, "a*": 12, "b*": 5, "C*": 13}, "sunlight_absorbed_by_an_opaque_piece_percent": 38, "daylight_through_a_10_nm_film_percent": 49, "width_of_hyperbolic_range_eV": 0.0, "absorption_of_a_small_sphere_in_water_um2_per_um3": {"400 to 700 nm": 27, "700 to 1350 nm": 6.3}, "mean_interband_ε2_from_800_to_2500_nm": 27}, "structure": {"cell": {"a": 4.792, "c": 11.357}, "sites": [["Ba", "2g", 0, 0.5, 0.2523], ["Ag", "1a", 0, 0, 0], ["Ag", "1b", 0.5, 0.5, 0], ["Ag", "2g", 0, 0.5, 0.6257], ["Sn", "1c", 0.5, 0.5, 0.5], ["Sn", "2g", 0, 0.5, 0.8719], ["Ge", "1d", 0, 0, 0.5]], "relaxed_in": "r²SCAN", "starting_structure": "a calculated one from the Alexandria database"}, "ground_state": {"method": "r²SCAN", "program": "dft", "energy_above_hull_meV_per_atom": 57, "magnetic_order": "none"}, "notes_on_the_results": {"notes": ["The free electrons' plasma energy is 4.62 eV (5.1 across c and 3.3 along c). The plasmon is given for light polarised across c, where the crystal conducts best. That polarisation's ε₁ first rises through zero at 2.39 eV, but with an ε₂ of 6.9 that is too damped to count as a plasmon. The lowest zero that is sharp, or has little loss, is the plasmon at 10.85 eV.", "Up to 8 eV, the mean ε₂ of the transitions between bands has a local peak of 9.9 at 2.7 eV. For light polarised across c, the ε₂ of the transitions between bands is already over 1 at 0.3 eV, the lowest energy that is looked at, so no onset is given. A clear window, in which it stays under 1 just above the plasmon, is looked for only where the plasmon lies under 5 eV.", "At 633 nm, depending on the polarisation, it reflects 59% across c and 51% along c, a contrast of 8 points.", "Between 0.5 and 5 eV, a small sphere of it in water absorbs with its most prominent peak at 2.25 eV, where its cross-section for each volume is 33 μm² per μm³ and ε is −2.7 + 6.6i for the polarisation that absorbs most. By 5 eV that cross-section has risen further, to 81. The sphere's plasmon needs ε₁ near −3.5 and a small ε₂.", "From 2.64 eV to 4.13 eV, ε₁ is negative for one polarisation and positive for another, and that is the widest of several such stretches. But to count as hyperbolic it has to be larger in size than ε₂ in both, and no such range is 0.05 eV wide. Within that stretch it comes nearest at 2.76 eV, where ε is −1.4 + 9.7i across c and 2.2 + 8.4i along c."]}, "run_times": {"this_property": ["r²SCAN single point with independent-particle optics (10 atoms, 256 k-points, 128-point k-mesh for the optics, 160 bands, k·p interpolation between the k-points): 2.4 min on 4 vCPUs (AMD EPYC)."]}}